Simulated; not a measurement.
{"formula": "HfPd4Al3", "space_group": "R-3m", "property": "electric field gradients and quadrupole couplings", "method": {"name": "r²SCAN", "program": "our DFT code", "known_error": "In our tests on 74 crystals, 83 quadrupole couplings of various elements lay typically 10% from the measured ones, and within 25% four times in five, though small ones can be far off."}, "notes": ["The gradients are for atoms at rest. Vzz is the tensor's principal value of largest size. A coupling is the size of eQVzz/h, for the isotope's tabulated quadrupole moment Q (Stone, IAEA, INDC(NDS)-0833, 2021). A site's number counts its element's sites in the structure's order.", "Spin–orbit coupling is left out, which can move the gradients at and beside Hf. In our tests it moved some heavy elements' by next to nothing, and Bi's in Bi₂Se₃ by over half."], "caution": "Some of these results are doubtful; see the notes after them.", "values": {"sites": {"Hf": {"Vzz_1e21_V_per_m2": -3.69, "asymmetry": 0.0, "isotope": "177Hf", "quadrupole_coupling_size_MHz": 301, "highest_NQR_line_MHz": 64.5}, "Pd1": {"Vzz_1e21_V_per_m2": 2.91, "asymmetry": 0.0, "isotope": "105Pd", "quadrupole_coupling_size_MHz": 46.5, "highest_NQR_line_MHz": 13.9}, "Pd2": {"Vzz_1e21_V_per_m2": 1.7, "asymmetry": 0.0, "isotope": "105Pd", "quadrupole_coupling_size_MHz": 27.2, "highest_NQR_line_MHz": 8.16}, "Al1": {"Vzz_1e21_V_per_m2": -0.42, "asymmetry": 0.0, "Vzz_axis": "along c (towards a neighbouring Pd)", "isotope": "27Al", "quadrupole_coupling_size_MHz": 1.5, "highest_NQR_line_MHz": 0.45}, "Al2": {"Vzz_1e21_V_per_m2": 0.4, "asymmetry": 0.0, "Vzz_axis": "along c (towards a neighbouring Pd)", "isotope": "27Al", "quadrupole_coupling_size_MHz": 1.42, "highest_NQR_line_MHz": 0.427}}}, "structure": {"cell": {"a": 4.414, "c": 21.747}, "sites": [["Hf", "3a", 0, 0, 0], ["Pd", "6c", 0, 0, 0.1277], ["Pd", "6c", 0, 0, 0.3816], ["Al", "3b", 0, 0, 0.5], ["Al", "6c", 0, 0, 0.2492]], "relaxed_in": "r²SCAN", "starting_structure": "a guess, made by putting other elements into a known structure and scaling its cell"}, "ground_state": {"method": "r²SCAN", "program": "our DFT code", "energy_above_hull_meV_per_atom": 57, "magnetic_order": "none"}, "notes_on_the_results": {"notes": ["By Löwdin's projections, Al1's p orbital along the axis of Vzz holds 0.74 electrons, and the two across it 0.75 each on average; Al2's p orbital along the axis of Vzz holds 0.81 electrons, and the two across it 0.81 each on average. These counts move charge from anions to cations, so they compare only between sites with like neighbours, and to about 0.03 electron. In our tests an imbalance of under 0.2 electron followed the gradient poorly.", "The gradient at Pd1 and Pd2 is what is left of large parts that cancel. In our repeats of gradients over 0.3 × 10²¹ V/m² that passed our other checks, our DFT code's and VASP's sizes differed by over a quarter at 3 of 36 sites of Pd and 12 of 55 of Pt.", "At Hf, Pd1 and Pd2, a coarser mesh of k-points may change the gradient by up to a quarter, or by 0.04 × 10²¹ V/m² where it is small.", "The remaining notes are on the crystal's structure and ground state.", "The crystal's relaxation moved far from the starting structure."]}, "run_times": {"this_property": ["Our DFT code, r²SCAN single point with electric field gradients, 2 runs (8 atoms): 10 s (1,728 k-points) and 15 s (4,000 k-points) on 16 vCPUs (AMD EPYC).", "Our DFT code, r²SCAN single point (8 atoms, 864 k-points): 22 s on 4 vCPUs (AMD EPYC).", "Together these used 8.1 vCPU-minutes."]}}